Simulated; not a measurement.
{"film": "amorphous In–Ga–Zn oxide (In:Ga:Zn = 1:3:2)", "defect": "one added H", "method": "Plane-wave PAW DFT in VASP 6.6.1, with the potentials In_d, Ga_d_GW, Zn, O and H, at 450 eV, in a periodic amorphous cell of about 72 metal atoms, made self-consistent at the one k-point (¼, ¼, ¼). Each run begins with a rough one in PBEsol, which in a charged cell gives a BRMIX warning, as it starts from neutral atoms. Every run is a single point at a structure that r²SCAN relaxed in our DFT code, in a cell that a learned potential had quenched. A defect's structure is a minimum from a search about one site. It needn't be the lowest there, nor its charge the stable one. The cell has one defect for about 100 O, and a uniform background cancels any charge. Its O are matched to the perfect film's by the least movement, which also names any vacant site, and a distance from the defect is from the nearest of that site and its H. r²SCAN and LAK are meta-GGAs, and HSE06 is a screened hybrid. A quadrupole coupling, as NMR sees it, is C_Q = eQV_zz/h, where V_zz is the largest principal value in size of the electric field gradient at the nucleus, with the atoms at rest and no spin. η is that tensor's asymmetry, from 0 to 1, and near 1 the sign of C_Q means little. Q is 2.85783 for ²H, −25.58 for ¹⁷O, 772 for ¹¹⁵In, 107 for ⁷¹Ga and 122 for ⁶⁷Zn, in mb (Pyykkö, Mol. Phys. 116, 1328, 2018), the last good to 8%. The cores are frozen, so their polarisation is left out. The atoms described are any H, any hydroxyl's O, the nearest metal to any H on metal and, where electrons are trapped, the nearby metal or pair of metals whose spheres gain most s electrons in r²SCAN. Beside an H, those must also match the metals that hold the electrons in our DFT code. If that leaves no O or no metal, the most changed one is added, which is that within 4 Å whose 1s level the defect moves most, up or down. In, Ga and Zn count as bonded to O within 2.65, 2.35 and 2.5 Å, and to H within 2.45, 2.2 and 2.25, and H to O within 1.3.", "film's_making": "The film is modelled by 8 cubic, periodic and stoichiometric cells of 168 atoms, with no surface and no hydrogen of their own. A learned potential cooled each from a melt, at 10 K/ps from 1,900 to 700 K, at no pressure. r²SCAN relaxed the cells to zero pressure, though a cube keeps a shear stress of about 1 GPa, and aged them: it put a vacancy (neutral, and +2) or a proton at each O, or a hydride beside each metal atom, relaxed, undid that and relaxed again, and kept any form that was over 0.04 eV lower with no O–O or metal–metal bond. A wider search can still find lower ones. A sputtered or ALD film isn't made so, and its structure may differ.", "known_errors": "Against PySCF's r²SCAN with all electrons in 11 small molecules, the gradients at In, Ga and Zn were on average 10 to 12% too small with the usual potentials, and 2 to 4% with semicore ones, which free the next s and p shells. With either they were about 4% too small at O, and 3% too large at H. In four cells of amorphous InGaZnO₄, semicore potentials raised In's by 10%, Ga's by 9% and Zn's by 4%. No value here is corrected for that. In five defects' cells with the usual potentials, a cutoff of 600 eV or four k-points moved an element's in r²SCAN by under 1% on average. No larger cell was tried, and no second code has repeated a film.", "lab_check": "Against seven measured couplings of Zn, Ga and O in crystalline oxides and hydroxides, r²SCAN's median miss was 20%, which misses our bar of 15%, LAK's 20% and HSE06's 18%. r²SCAN's were 20 to 26% too small at three Ga, 43% at the one Zn, and up to 17% too large at three O. With semicore potentials, which we tried afterwards, its median miss was 18%. We found none at In or H, or in a film.", "series": "Quadrupole couplings: added H atoms in amorphous In–Ga–Zn oxide (In:Ga:Zn = 1:3:2)", "cell": {"name": "cell 8, site 94", "atoms_with_no_defect": "In12 Ga36 Zn24 O96", "side_Å": 12.84, "film's_density_g/cm³": 5.48}, "charge": "+1", "hydrogen_is": "a hydroxyl", "atoms_within_4_Å_of_the_defect_or_described_below,_by_their_numbers_in_this_cell,_xyz_in_Å": "H 168: 0.00 0.00 0.00; O 94: 0.29 0.67 -0.68; O 162: -0.86 -0.97 1.06; Ga 43: 2.19 0.58 -0.89; Ga 25: -0.46 2.43 -0.35; Ga 47: -1.84 0.55 1.65; Zn 49: -1.30 -2.23 -0.41; O 133: -1.01 2.18 1.40; O 153: -0.70 -1.77 -2.34; O 79: 2.37 -1.06 -1.60; In 1: -1.38 0.32 -2.77; O 83: -2.10 1.94 -1.27; O 166: 2.90 1.17 0.71; Ga 38: -0.48 -1.70 2.80; In 7: 2.45 -0.13 2.29; O 124: -1.16 0.36 3.32; O 127: 2.79 -1.88 1.10; O 165: -0.13 2.88 -2.33; Zn 52: 1.23 -1.44 -3.21; O 159: -0.21 -3.78 -0.09; O 80: -3.54 0.81 1.12; O 107: 2.63 2.09 -1.79; O 92: 0.82 3.73 -0.03; O 125: 0.44 0.40 -3.77; O 101: -3.31 -0.07 -2.10; O 109: 1.21 -1.24 3.52", "nuclei": [{"nucleus": "²H of atom 168", "is": "a hydroxyl's H", "neighbours_(and_how_many_O_each_metal_has)": "nearest O at 0.997 and 1.67 Å; its O has Ga at 1.91 Å (4 O), Ga at 1.94 Å (5 O)", "C_Q_MHz": {"r²SCAN": 0.197, "LAK": 0.195, "HSE06": 0.197}, "η": {"r²SCAN": 0.07, "LAK": 0.08, "HSE06": 0.07}}, {"nucleus": "¹⁷O of atom 94", "is": "a hydroxyl's O", "neighbours_(and_how_many_O_each_metal_has)": "Ga at 1.91 Å (4 O), Ga at 1.94 Å (5 O); H at 0.997 Å", "from_the_defect_Å": 1.0, "in_the_perfect_film": "Ga at 1.84 Å (4 O), Ga at 1.86 Å (5 O), In at 2.22 Å (6 O)", "moved_from_there_Å": 0.36, "in_the_perfect_film_in_r²SCAN": {"C_Q_MHz": 4.27, "η": 0.31}, "C_Q_MHz": {"r²SCAN": -4.76, "LAK": -4.98, "HSE06": -4.79}, "η": {"r²SCAN": 0.86, "LAK": 0.76, "HSE06": 0.9}}, {"nucleus": "⁷¹Ga of atom 43", "is": "the most changed metal within 4 Å", "neighbours": "O at 1.80, 1.81, 1.85 and 1.91 Å; nearest metal Ga at 2.85 Å", "from_the_defect_Å": 2.44, "in_the_perfect_film": "O at 1.82, 1.84, 1.84 and 1.86 Å; nearest metal Ga at 2.94 Å", "moved_from_there_Å": 0.36, "in_the_perfect_film_in_r²SCAN": {"C_Q_MHz": 13.4, "η": 0.9}, "C_Q_MHz": {"r²SCAN": -22.6, "LAK": -22.7, "HSE06": -23.7}, "η": {"r²SCAN": 0.78, "LAK": 0.79, "HSE06": 0.78}}], "other_atoms_within_4_Å": {"columns": "the atom (and its neighbours), its distance from the defect in Å, C_Q in MHz in the perfect film in r²SCAN, the same here in r²SCAN, LAK and HSE06, and η here in r²SCAN", "rows": ["O 162 (Ga2Zn) 1.67 4.79 3.47 3.20 3.66 0.40", "Ga 25 (5 O) 2.50 16.5 25.7 26.0 26.5 0.08", "Ga 47 (4 O) 2.53 21.4 -20.4 -20.5 -21.2 0.92", "Zn 49 (4 O) 2.62 14.4 -14.4 -14.6 -14.7 0.92", "O 133 (InGa2) 2.78 4.64 4.71 4.33 4.96 0.40", "O 153 (InGaZn2) 3.02 2.40 2.26 2.09 2.36 0.81", "O 79 (Ga2Zn) 3.05 5.57 5.75 5.31 5.99 0.20", "In 1 (5 O, was 6 O) 3.11 253 -359 -357 -381 0.70", "O 83 (InGa3) 3.13 3.13 -2.06 -1.94 -2.12 0.90", "O 166 (In2GaZn, was In2Ga) 3.21 5.16 3.50 3.25 3.68 0.21", "Ga 38 (5 O) 3.31 10.5 9.5 9.4 9.7 0.64", "In 7 (5 O) 3.36 285 290 286 306 0.31", "O 124 (InGa2Zn) 3.54 2.10 1.67 1.49 1.82 0.81", "O 127 (In2Ga) 3.54 4.82 4.91 4.46 5.18 0.48", "O 165 (InGa2Zn) 3.71 -3.05 -2.48 -2.36 -2.56 0.15", "Zn 52 (4 O) 3.73 -22.7 -21.9 -22.1 -22.8 0.83", "O 159 (InGaZn2) 3.79 -1.39 -1.78 -1.68 -1.87 0.71", "O 80 (InGa2Zn) 3.80 -2.21 -2.47 -2.29 -2.60 0.60", "O 107 (InGaZn2) 3.81 -2.57 -2.17 -2.09 -2.25 0.53", "O 92 (In2Ga2) 3.81 3.73 4.38 4.16 4.48 0.25", "O 125 (In2Zn2) 3.82 -1.64 -2.13 -1.99 -2.25 0.40", "O 101 (InGa2) 3.92 4.93 4.88 4.50 5.11 0.23", "O 109 (InGa2) 3.92 5.78 6.01 5.73 6.16 0.18"]}, "run_times": ["r²SCAN ground state, with core levels and field gradients, in VASP, 2 runs (168 to 169 atoms): 651 to 898 s each on 16 vCPUs (Intel Xeon).", "LAK ground state, with core levels and field gradients, in VASP (169 atoms): 711 s on 16 vCPUs (Intel Xeon).", "HSE06 ground state, with core levels and field gradients, in VASP (169 atoms): 3,233 s on 16 vCPUs (Intel Xeon)."]}